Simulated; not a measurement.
{"formula": "GaAlP2", "space_group": "R3m", "property": "point defect", "of": {"defect": "Si on Al's site"}, "method": {"name": "r²SCAN supercell at one k-point, searched from several starting structures in PBEsol, corrected for its size, and set against HSE06's band edges", "program": "VASP 6.6.1, with our DFT code for the band edges and the permittivity, and pydefect 0.10.1 for the correction", "known_error": "Twenty donors' levels were 0.15 eV from measured ones on average, but the seven deeper than 0.1 eV were 0.4 off and the worst 1.4; formation energies were 0.5 eV off for Schottky and Frenkel pairs, nearly all in halides, and a like calculation of neutral oxygen vacancies was 0.8 eV off."}, "notes": ["Charges from +1 to −1 were calculated, in a supercell of 48 atoms whose images lie 10.2 Å apart. There, at one mean-value k-point, away from Γ, VASP relaxed nine defect structures with PBEsol, and then, with r²SCAN, the best at each charge that the defect held. A relaxation stops, often at its first step in the second functional, once it is predicted to gain under 4 meV more in the first or 8 meV in the second, and that gain is counted. One that runs out of steps may have up to 50 meV left. The size correction (after Kumagai and Oba) uses a static permittivity of 10.4 to 10.5 by axis.", "Only the nearest neighbours are listed, so longer bonds may be left out.", "The remaining notes are on the crystal's structure and ground state.", "The gap in r²SCAN is typically 20 to 30% too narrow, by our tests."], "structure": {"cell": {"a": 3.866, "c": 18.936}, "sites": [["Ga", "3a", 0, 0, 0], ["Al", "3a", 0, 0, 0.4997], ["P", "3a", 0, 0, 0.125], ["P", "3a", 0, 0, 0.6249]], "relaxed_in": "r²SCAN", "starting_structure": "a guess, made by putting other elements into another crystal's structure, and relaxing or resizing it with learned potentials"}, "values": {"host_band_gap_eV": 2.26, "stable_charges": [1, 0], "transition_levels": [{"charges": "+1/0", "above_valence_band_eV": 2.21, "below_conduction_band_eV": 0.05, "kind": "shallow donor"}], "formation_energy_with_fermi_level_at_valence_band_top_eV": {"+1": -1.09, "0": 1.12, "-1": 3.79}, "formation_energy_with_fermi_level_in_mid_gap_eV": 0.04, "growth_for_these_energies": {"favours_the_defect": "most", "chemical_potentials_from_elements_at_0_K_eV": {"Si": 0.0, "Al": -1.13}, "in_equilibrium_with": ["solid GaP from the Materials Project", "solid SiP from the Materials Project"]}}, "ground_state": {"method": "r²SCAN", "program": "our DFT code", "energy_above_hull_meV_per_atom": 3, "magnetic_order": "none"}, "notes_on_the_results": {"notes": ["Aligned by the mean electrostatic potential, HSE06's valence-band top lies 0.29 eV below r²SCAN's, and its conduction-band bottom 0.09 eV above r²SCAN's, whose gap is 1.89 eV with the supercell's settings. Unless it is said below, a deep level stays put while those edges move, so its depth changes by that edge's shift.", "The level (+1/0) is shallow: no deeper state of its electron was found by a search that began in PBEsol, and a hydrogen-like model with a calculated band mass of 0.42 free-electron masses binds it by roughly 0.053 eV. No negative state was found to be stable in the gap (though the crossing (+1/−1) lies only 0.18 eV inside the conduction band).", "At a charge of +1, it has 4 P at 2.29 Å, where Al had 4 P at 2.37 Å.", "At a charge of −1 it or the atoms near it can rearrange, but the best such structure that was found misses being stable by 0.41 eV where it comes nearest: it has 3 P at 2.29 Å, where Al had 4 P at 2.37 Å (of which 1 P is now 3.44 Å away), and lies 1.2 Å off the site.", "These energies put the crystal 3 meV per atom above its competing phases of other formulas, which is within the functional's error, so it is taken as level with them, which narrows the chemical potentials' range or fixes them.", "With the Fermi level less than 1.09 eV above the valence-band top its energy is below zero, so it would form until it had pushed the Fermi level back."]}, "run_times": {"this_property": ["Our DFT code, r²SCAN single point (4 atoms, 108 k-points): 4 s on 4 vCPUs (AMD EPYC).", "Our DFT code, HSE06 single point with band energies (4 atoms, 108 k-points, bands at 1 k-point): 13 s on 16 vCPUs (AMD EPYC).", "Our DFT code, r²SCAN single point with band energies (4 atoms, 256 k-points, bands at 4 k-points): 3 s on 4 vCPUs (AMD EPYC).", "Our DFT code, r²SCAN DFPT Γ-point phonons, permittivity and Born charges with their ground state (4 atoms, 196 k-points, further k-points of its own for the field's response): 23 s on 4 vCPUs (AMD EPYC).", "pydefect, finite-size charge corrections, 8 runs: 1 to 2 s each on 4 vCPUs, summing to 14 s.", "Its runs, timed or not, include those on the perfect crystal, and any on an element, but not those behind its hull of competing phases."]}}